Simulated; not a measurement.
{"material": "IrSn on Ge(001)", "family": "metallic compounds on silicon and germanium", "design": {"semiconductor": "Ge", "face": "(001)", "contact": "IrSn"}, "name": "IrSn on Ge(001)", "semiconductor": "Ge", "semiconductor_face": "(001)", "contact": "IrSn", "contact_structure": "relaxed from COD 1522618", "contact_space_group": "P6_3/mmc", "spin": "none, so any magnetic order is left out", "terminating_element": null, "segregated_element": null, "method": "Periodic cells of alternating semiconductor and contact, each with two interfaces and its own orientation of the contact, which takes the strain. The learned potential PET-MAD chose each cell's endings and arrangement. Our DFT code then relaxed all but the semiconductor's middle in r²SCAN (PAW, 480 eV). A barrier joins r²SCAN's Fermi level to the bulk's HSE06 band edges through the electrostatic potential in that middle, with spin–orbit coupling in the valence edge. It and the interface energy are means of the cell's two interfaces. The interface energy is against the bulk semiconductor and the strained contact, whose strain energy is the learned potential's, at the chemical potentials given, which are in the middle of any range that is left free, and against the pure element for any added atoms. That with no reservoir has each cell at the potentials that favour it least, of those that the two crystals allow. A relaxation has settled once its forces are under 0.12 eV/Å and the next step promises under 0.03 eV, or once they are under 0.35 eV/Å and two steps have gained under 0.03 eV.", "check_against_measurements": {"summary": "This method failed its comparison with measurements on such contacts. Against published barriers of 12 compound contacts on Si and Ge, half of them sputtered nitrides and most with one reading, it was 0.30 eV off (root mean square). The difference between two contacts was 0.36 eV off, which is worse than the 0.26 eV of predicting none, and had the right sign in only 7 of 18 pairs that differ by 0.2 eV or more. Three of the nitrides, including the worst miss, had an amorphous layer at the interface, which the calculation lacks, but it fails without them too. SiGe and interface energies are unchecked. So these values are this method's, and aren't known to be a real contact's.", "properties": {}}, "known_limit": "In the comparison with measurements, six of the seven contacts on Ge whose electron barriers were calculated under 0.35 eV measure 0.49 to 0.60 eV. So a low calculated electron barrier on Ge, or a high one for holes, is probably not a real contact's.", "notes": ["every interface is clean and at 0 K; the search lets the outer 3 to 4 Å of each crystal mix, which for a reactive metal can take up most or all of the contact, as that may be only 11 Å thick", "the search is short and can miss the lowest arrangement, and the barriers have no image lowering or band bending", "the k-mesh is shifted to leave out the zone's centre, so states at a band's very edge aren't sampled; a negative barrier means that the Fermi level lies in the band, and its size is rough", "VASP supplied the band edges' small steps from the k-mesh to the true extrema, and the spin–orbit shift"], "caution": "Some of these results are doubtful; see the notes after them.", "electron_barrier_eV": 0.66, "hole_barrier_eV": -0.01, "hse06_band_gap_eV": 0.65, "interface_energy_J_per_m2": 0.65, "interface_energy_with_no_reservoir_J_per_m2": 0.76, "values_are": "means over the cells", "cells_without_a_result": 0, "barrier_standard_error_eV": 0.07, "barrier_standard_error_is": "from the 0.14 eV by which such a contact's cells usually scatter", "chemical_potentials_against_the_elements_eV": {"Ge": 0.0, "Ir": -0.32, "Sn": -0.32}, "cells": [{"contact_face": "(10-11)", "contact_strains_percent": [6.0, -4.0], "area_angstrom2": 80.5, "formula": "Ge91Ir26Sn30", "electron_barrier_eV": 0.72, "hole_barrier_eV": -0.06, "interface_energy_J_per_m2": 0.49, "k_mesh": [4, 4, 1], "largest_force_eV_per_angstrom": 0.1, "relaxation_settled": true, "thickest_mixed_layer_angstrom": 0.3, "contact_atoms": 56, "contact_atoms_over_3.6_angstrom_from_the_semiconductors": 37, "structure_from_the_learned_potential": {"lattice_angstrom": [[4.013, 8.027, 0.0], [-8.027, 4.013, 0.0], [1.064, 1.23, 40.334]], "species": ["Sn", "Sn", "Sn", "Ir", "Ir", "Ir", "Sn", "Sn", "Sn", "Ir", "Ir", "Ir", "Sn", "Sn", "Sn", "Ir", "Ir", "Sn", "Sn", "Sn", "Ir", "Ge", "Ge", "Ge", "Ge", "Ge", "Ge", "Ge", "Ge", "Ge", "Ge", "Ge", "Ge", "Ge", "Ge", "Ge", "Ge", "Ge", "Ge", "Ge", "Ge", "Ge", "Ge", "Ge", "Ge", "Ge", "Ge", "Ge", "Ge", "Ge", "Ge", "Ge", "Ge", "Ge", "Ge", "Ge", "Ge", "Ge", "Ge", "Ge", "Ge", "Ge", "Ge", "Ge", "Ge", "Ge", "Ge", "Ge", "Ge", "Ge", "Ge", "Ge", "Ge", "Ge", "Ge", "Ge", "Ge", "Ge", "Ge", "Ge", "Ge", "Ge", "Ge", "Ge", "Ge", "Ge", "Ge", "Ge", "Ge", "Ge", "Ge", "Ge", "Ge", "Ge", "Ge", "Ge", "Ge", "Ge", "Ge", "Ge", "Ge", "Ge", "Ge", "Ge", "Ge", "Ge", "Ge", "Ge", "Ge", "Ge", "Ge", "Ir", "Sn", "Ir", "Sn", "Sn", "Sn", "Sn", "Sn", "Ir", "Ir", "Ir", "Sn", "Sn", "Ge", "Ir", "Ir", "Ir", "Sn", "Sn", "Sn", "Ir", "Ir", "Ir", "Sn", "Sn", "Sn", "Sn", "Ir", "Ir", "Ir", "Sn", "Sn", "Sn", "Ir", "Ir", "Ir"], "cartesian_positions_angstrom": [[0.515, 6.695, -16.693], [-7.505, 4.008, -16.712], [-3.489, 5.338, -16.685], [-6.034, 6.248, -16.677], [-2.013, 7.574, -16.621], [2.019, 8.903, -16.619], [-0.534, 9.893, -16.329], [-0.562, 3.196, -16.308], [-4.53, 8.5, -16.187], [-5.318, 4.121, -15.006], [-1.257, 5.446, -14.978], [2.716, 6.726, -14.97], [-6.114, 6.454, -14.038], [-1.924, 7.837, -13.96], [1.945, 9.063, -13.958], [-0.468, 10.043, -13.572], [-0.57, 3.204, -13.509], [-3.15, 10.996, -13.437], [0.937, 5.508, -13.392], [-3.13, 4.367, -13.38], [-4.46, 8.415, -13.233], [-3.987, 6.437, -11.724], [-0.129, 2.151, -11.45], [-0.037, 9.253, -11.328], [-4.033, 9.768, -11.218], [0.102, 6.723, -11.161], [-5.994, 6.019, -10.188], [-2.043, 6.16, -10.065], [-2.066, 1.907, -9.962], [-1.968, 9.9, -9.894], [2.02, 6.122, -9.792], [-2.044, 4.052, -8.699], [-5.981, 4.027, -8.659], [1.979, 3.964, -8.598], [-2.03, 7.984, -8.408], [2.082, 8.084, -8.368], [-4.003, 4.034, -7.179], [-0.049, 4.014, -7.188], [-7.914, 4.038, -7.079], [-4.074, 8.007, -7.082], [0.013, 8.022, -7.039], [-0.0, 10.067, -5.689], [-4.022, 6.001, -5.682], [-4.008, 10.034, -5.68], [0.008, 2.041, -5.688], [0.001, 5.989, -5.683], [2.007, 6.02, -4.257], [-2.007, 2.007, -4.257], [-2.007, 6.02, -4.257], [-2.007, 10.033, -4.257], [-6.02, 6.02, -4.257], [2.007, 8.027, -2.838], [-2.007, 4.013, -2.838], [-2.007, 8.027, -2.838], [-6.02, 4.013, -2.838], [-6.02, 8.027, -2.838], [-4.013, 8.027, -1.419], [0.0, 0.0, -1.419], [0.0, 4.013, -1.419], [0.0, 8.027, -1.419], [-4.013, 4.013, -1.419], [-4.013, 10.033, 0.0], [0.0, 2.007, 0.0], [0.0, 6.02, 0.0], [0.0, 10.033, 0.0], [-4.013, 6.02, 0.0], [-2.007, 6.02, 1.419], [-2.007, 10.033, 1.419], [-6.02, 6.02, 1.419], [2.007, 6.02, 1.419], [-2.007, 2.007, 1.419], [-2.007, 8.027, 2.838], [-6.02, 4.013, 2.838], [-6.02, 8.027, 2.838], [2.007, 8.027, 2.838], [-2.007, 4.013, 2.838], [0.0, 4.013, 4.257], [0.0, 8.027, 4.257], [-4.013, 4.013, 4.257], [-4.013, 8.027, 4.257], [0.0, 0.0, 4.257], [-0.005, 6.017, 5.679], [-0.008, 10.029, 5.681], [-4.01, 6.025, 5.687], [-4.015, 10.028, 5.688], [-0.004, 2.007, 5.682], [-2.018, 2.0, 7.105], [-2.009, 9.992, 7.117], [-6.021, 6.049, 7.106], [1.995, 5.989, 7.108], [-2.002, 6.05, 7.115], [-6.039, 4.01, 8.455], [-1.945, 4.033, 8.499], [1.892, 7.994, 8.509], [-5.951, 8.029, 8.602], [-2.038, 8.016, 8.628], [-3.994, 4.052, 9.821], [3.939, 7.937, 9.8], [0.05, 4.052, 9.986], [-0.048, 7.991, 10.088], [-3.994, 8.016, 10.17], [-0.007, 1.9, 11.169], [-4.053, 2.129, 11.306], [-3.97, 5.87, 11.486], [-3.994, 10.156, 11.483], [-0.005, 5.973, 11.594], [-1.969, 2.371, 12.572], [-6.127, 5.303, 12.542], [-1.94, 10.81, 12.768], [-2.0, 5.512, 13.09], [2.046, 6.438, 12.985], [-1.534, 3.544, 14.656], [1.274, 8.879, 14.754], [-1.393, 10.019, 14.981], [-2.638, 7.61, 14.787], [-7.011, 6.396, 14.792], [-0.009, 5.507, 15.606], [-3.732, 11.006, 15.546], [-4.036, 4.261, 15.415], [-0.713, 1.256, 16.424], [-0.574, 7.93, 16.459], [-4.755, 6.763, 16.243], [-1.44, 3.521, 17.678], [-1.392, 10.189, 17.776], [-5.439, 8.895, 14.964], [-3.932, 11.205, 18.17], [0.029, 5.809, 18.216], [-3.973, 4.54, 18.062], [-6.479, 5.434, 18.087], [-2.507, 6.766, 18.084], [1.552, 8.024, 18.163], [-3.203, 2.26, 19.368], [0.774, 3.54, 19.437], [-3.172, 8.93, 19.464], [-5.408, 8.867, 17.916], [0.111, 5.699, 20.905], [-3.912, 11.063, 20.889], [-3.931, 4.361, 20.827], [1.572, 7.981, 20.862], [-6.457, 5.292, 20.864], [-2.44, 6.63, 20.87], [-0.939, 8.912, 20.982], [-0.987, 2.202, 20.976], [-4.996, 7.575, 20.964], [-1.696, 4.36, 22.37], [2.341, 5.733, 22.416], [-5.704, 3.026, 22.403]]}, "structure_relaxed_in_r2scan": {"lattice_angstrom": [[4.013, 8.027, 0.0], [-8.027, 4.013, 0.0], [1.032, 1.334, 40.34]], "species": ["Sn", "Sn", "Sn", "Ir", "Ir", "Ir", "Sn", "Sn", "Sn", "Ir", "Ir", "Ir", "Sn", "Sn", "Sn", "Ir", "Ir", "Sn", "Sn", "Sn", "Ir", "Ge", "Ge", "Ge", "Ge", "Ge", "Ge", "Ge", "Ge", "Ge", "Ge", "Ge", "Ge", "Ge", "Ge", "Ge", "Ge", "Ge", "Ge", "Ge", "Ge", "Ge", "Ge", "Ge", "Ge", "Ge", "Ge", "Ge", "Ge", "Ge", "Ge", "Ge", "Ge", "Ge", "Ge", "Ge", "Ge", "Ge", "Ge", "Ge", "Ge", "Ge", "Ge", "Ge", "Ge", "Ge", "Ge", "Ge", "Ge", "Ge", "Ge", "Ge", "Ge", "Ge", "Ge", "Ge", "Ge", "Ge", "Ge", "Ge", "Ge", "Ge", "Ge", "Ge", "Ge", "Ge", "Ge", "Ge", "Ge", "Ge", "Ge", "Ge", "Ge", "Ge", "Ge", "Ge", "Ge", "Ge", "Ge", "Ge", "Ge", "Ge", "Ge", "Ge", "Ge", "Ge", "Ge", "Ge", "Ge", "Ge", "Ge", "Ir", "Sn", "Ir", "Sn", "Sn", "Sn", "Sn", "Sn", "Ir", "Ir", "Ir", "Sn", "Sn", "Ge", "Ir", "Ir", "Ir", "Sn", "Sn", "Sn", "Ir", "Ir", "Ir", "Sn", "Sn", "Sn", "Sn", "Ir", "Ir", "Ir", "Sn", "Sn", "Sn", "Ir", "Ir", "Ir"], "cartesian_positions_angstrom": [[0.526, 6.657, -16.703], [-7.5, 3.989, -16.717], [-3.494, 5.298, -16.696], [-6.033, 6.252, -16.637], [-2.012, 7.558, -16.593], [2.006, 8.888, -16.606], [-0.534, 9.891, -16.338], [-0.571, 3.198, -16.305], [-4.536, 8.527, -16.193], [-5.335, 4.117, -14.97], [-1.277, 5.452, -14.961], [2.708, 6.747, -14.949], [-6.106, 6.456, -14.008], [-1.915, 7.844, -13.943], [1.963, 9.106, -13.956], [-0.475, 10.038, -13.578], [-0.541, 3.234, -13.477], [-3.158, 10.977, -13.428], [0.929, 5.534, -13.388], [-3.129, 4.356, -13.359], [-4.427, 8.425, -13.225], [-3.978, 6.452, -11.687], [-0.123, 2.254, -11.385], [-0.064, 9.276, -11.308], [-4.048, 9.793, -11.196], [0.08, 6.755, -11.153], [-5.982, 6.031, -10.155], [-2.042, 6.157, -10.04], [-2.09, 1.914, -9.952], [-1.988, 9.902, -9.873], [1.999, 6.104, -9.788], [-2.05, 4.05, -8.667], [-5.99, 4.025, -8.637], [1.985, 3.966, -8.568], [-2.029, 7.987, -8.391], [2.07, 8.076, -8.373], [-4.011, 4.028, -7.16], [-0.046, 4.011, -7.173], [-7.929, 4.037, -7.079], [-4.066, 8.004, -7.069], [0.013, 8.019, -7.033], [-0.002, 10.062, -5.684], [-4.021, 5.997, -5.674], [-4.012, 10.036, -5.679], [0.006, 2.034, -5.685], [0.002, 5.991, -5.678], [2.007, 6.02, -4.257], [-2.007, 2.007, -4.257], [-2.007, 6.02, -4.257], [-2.007, 10.033, -4.257], [-6.02, 6.02, -4.257], [2.007, 8.027, -2.838], [-2.007, 4.013, -2.838], [-2.007, 8.027, -2.838], [-6.02, 4.013, -2.838], [-6.02, 8.027, -2.838], [-4.013, 8.027, -1.419], [0.0, 0.0, -1.419], [0.0, 4.013, -1.419], [0.0, 8.027, -1.419], [-4.013, 4.013, -1.419], [-4.013, 10.033, 0.0], [0.0, 2.007, 0.0], [0.0, 6.02, 0.0], [0.0, 10.033, 0.0], [-4.013, 6.02, 0.0], [-2.007, 6.02, 1.419], [-2.007, 10.033, 1.419], [-6.02, 6.02, 1.419], [2.007, 6.02, 1.419], [-2.007, 2.007, 1.419], [-2.007, 8.027, 2.838], [-6.02, 4.013, 2.838], [-6.02, 8.027, 2.838], [2.007, 8.027, 2.838], [-2.007, 4.013, 2.838], [0.0, 4.013, 4.257], [0.0, 8.027, 4.257], [-4.013, 4.013, 4.257], [-4.013, 8.027, 4.257], [0.0, 0.0, 4.257], [-0.001, 6.017, 5.676], [-0.002, 10.03, 5.68], [-4.006, 6.026, 5.682], [-4.015, 10.028, 5.683], [-0.004, 2.01, 5.678], [-2.01, 1.999, 7.103], [-2.006, 9.998, 7.108], [-6.019, 6.049, 7.092], [2.0, 5.989, 7.102], [-1.998, 6.051, 7.11], [-6.03, 4.016, 8.442], [-1.945, 4.035, 8.49], [1.909, 7.993, 8.502], [-5.951, 8.025, 8.584], [-2.029, 8.023, 8.61], [-3.99, 4.052, 9.8], [3.958, 7.941, 9.786], [0.052, 4.054, 9.964], [-0.033, 7.992, 10.062], [-3.989, 8.012, 10.143], [0.026, 1.907, 11.154], [-4.032, 2.128, 11.277], [-3.962, 5.868, 11.464], [-3.972, 10.15, 11.453], [0.007, 5.971, 11.566], [-1.938, 2.352, 12.538], [-6.094, 5.256, 12.531], [-1.92, 10.763, 12.743], [-1.992, 5.501, 13.054], [2.064, 6.448, 12.952], [-1.538, 3.498, 14.645], [1.261, 8.905, 14.778], [-1.434, 10.005, 15.004], [-2.638, 7.586, 14.769], [-7.001, 6.363, 14.769], [-0.007, 5.481, 15.57], [-3.758, 11.005, 15.533], [-4.033, 4.201, 15.429], [-0.7, 1.258, 16.425], [-0.579, 7.907, 16.435], [-4.744, 6.726, 16.228], [-1.462, 3.501, 17.688], [-1.382, 10.161, 17.794], [-5.42, 8.871, 14.97], [-3.918, 11.196, 18.159], [0.014, 5.784, 18.174], [-3.985, 4.529, 18.06], [-6.493, 5.454, 18.082], [-2.521, 6.793, 18.069], [1.54, 8.042, 18.151], [-3.211, 2.262, 19.398], [0.748, 3.556, 19.432], [-3.198, 8.946, 19.465], [-5.412, 8.845, 17.919], [0.097, 5.739, 20.863], [-3.92, 11.104, 20.871], [-3.946, 4.4, 20.804], [1.557, 8.009, 20.85], [-6.465, 5.327, 20.855], [-2.453, 6.659, 20.845], [-0.969, 8.937, 21.029], [-0.99, 2.223, 21.017], [-5.011, 7.596, 21.003], [-1.71, 4.431, 22.353], [2.318, 5.788, 22.391], [-5.725, 3.095, 22.41]]}}, {"contact_face": "(10-10)", "contact_strains_percent": [0.7, -5.1], "area_angstrom2": 64.4, "formula": "Ge62Ir25Sn22", "electron_barrier_eV": 0.7, "hole_barrier_eV": -0.04, "interface_energy_J_per_m2": 0.78, "k_mesh": [6, 2, 1], "largest_force_eV_per_angstrom": 0.086, "relaxation_settled": true, "thickest_mixed_layer_angstrom": 1.6, "contact_atoms": 47, "contact_atoms_over_3.6_angstrom_from_the_semiconductors": 26, "structure_from_the_learned_potential": {"lattice_angstrom": [[4.013, 4.013, 0.0], [-8.027, 8.027, 0.0], [0.46, 2.255, 36.124]], "species": ["Sn", "Sn", "Sn", "Ir", "Ir", "Ir", "Ir", "Ir", "Ir", "Ge", "Sn", "Sn", "Ge", "Ge", "Ge", "Ir", "Ge", "Ge", "Ge", "Ge", "Ge", "Ge", "Ge", "Ge", "Ge", "Ge", "Ge", "Ge", "Ge", "Ge", "Ge", "Ge", "Ge", "Ge", "Ge", "Ge", "Ge", "Ge", "Ge", "Ge", "Ge", "Ge", "Ge", "Ge", "Ge", "Ge", "Ge", "Ge", "Ge", "Ge", "Ge", "Ge", "Ge", "Ge", "Ge", "Ge", "Ge", "Ge", "Ge", "Ge", "Ge", "Ge", "Ge", "Ge", "Ge", "Ge", "Ge", "Ge", "Ge", "Ge", "Ge", "Ge", "Ge", "Sn", "Sn", "Ge", "Ir", "Ir", "Ir", "Ir", "Ir", "Ir", "Sn", "Sn", "Sn", "Sn", "Sn", "Sn", "Ir", "Ir", "Ir", "Ir", "Ir", "Ir", "Sn", "Sn", "Sn", "Sn", "Sn", "Sn", "Ir", "Ir", "Ir", "Ir", "Ir", "Ir", "Sn", "Sn", "Sn"], "cartesian_positions_angstrom": [[-1.179, 8.454, -13.836], [-3.709, 11.03, -13.774], [1.55, 5.726, -13.825], [-0.859, 6.106, -12.672], [1.942, 3.249, -12.483], [-0.107, 1.297, -12.419], [-5.414, 6.635, -12.293], [-3.494, 8.793, -12.232], [-2.892, 4.131, -12.365], [-3.113, 6.489, -11.578], [-0.441, 3.703, -11.485], [-5.846, 9.011, -11.043], [2.708, 4.416, -10.586], [0.212, 6.901, -10.536], [-2.265, 9.617, -10.21], [-1.646, 5.506, -9.982], [-6.145, 7.738, -8.705], [-1.992, 7.612, -8.653], [-2.114, 3.718, -8.355], [2.019, 5.036, -8.344], [0.02, 4.075, -7.117], [-4.076, 7.952, -7.28], [-8.024, 8.123, -7.142], [-0.134, 8.006, -7.021], [0.068, 2.053, -5.666], [-0.031, 6.023, -5.631], [-4.028, 6.049, -5.698], [-4.043, 10.017, -5.783], [-2.007, 10.033, -4.257], [2.007, 2.007, -4.257], [2.007, 6.02, -4.257], [-2.007, 6.02, -4.257], [-6.02, 8.027, -2.838], [2.007, 4.013, -2.838], [-2.007, 4.013, -2.838], [-2.007, 8.027, -2.838], [0.0, 8.027, -1.419], [-4.013, 8.027, -1.419], [4.013, 4.013, -1.419], [0.0, 4.013, -1.419], [-4.013, 6.02, 0.0], [-4.013, 10.033, 0.0], [0.0, 2.007, 0.0], [0.0, 6.02, 0.0], [2.007, 6.02, 1.419], [-2.007, 6.02, 1.419], [-2.007, 10.033, 1.419], [2.007, 2.007, 1.419], [-2.007, 4.013, 2.838], [-2.007, 8.027, 2.838], [-6.02, 8.027, 2.838], [2.007, 4.013, 2.838], [4.013, 4.013, 4.257], [0.0, 4.013, 4.257], [0.0, 8.027, 4.257], [-4.013, 8.027, 4.257], [0.051, 2.013, 5.667], [-0.002, 6.021, 5.703], [-4.056, 6.043, 5.703], [-4.012, 10.002, 5.672], [2.066, 5.944, 7.081], [-2.046, 6.094, 7.124], [-5.989, 9.943, 7.14], [-6.08, 6.111, 7.161], [-1.881, 3.991, 8.377], [2.481, 3.89, 8.527], [-6.744, 8.054, 8.585], [-2.114, 8.153, 8.6], [-3.943, 3.987, 9.635], [0.125, 3.793, 9.795], [-3.177, 9.011, 10.761], [-4.963, 10.915, 10.845], [0.089, 5.949, 10.95], [-6.106, 7.998, 11.308], [-3.401, 5.27, 11.848], [-0.624, 2.621, 11.917], [-0.356, 0.298, 12.735], [-3.829, 7.713, 12.724], [-1.843, 9.74, 12.734], [1.665, 2.244, 12.765], [-0.988, 4.937, 12.891], [-2.861, 2.824, 12.944], [-1.401, 7.374, 14.052], [1.36, 4.5, 14.224], [-4.083, 10.001, 14.191], [0.656, 1.284, 15.127], [-1.989, 3.976, 15.281], [-4.729, 6.657, 15.089], [0.353, 3.573, 16.542], [-2.401, 6.364, 16.412], [-5.048, 8.972, 16.458], [2.362, 5.589, 16.477], [-0.394, 8.349, 16.399], [-3.034, 10.993, 16.421], [2.702, 3.275, 17.79], [-0.03, 5.992, 17.666], [-2.696, 8.677, 17.732], [-0.684, 2.554, 18.814], [-3.403, 5.34, 18.731], [-6.081, 7.96, 18.72], [-1.031, 4.952, 19.966], [-3.76, 7.711, 20.009], [1.706, 2.243, 20.06], [0.952, 6.981, 19.991], [-1.743, 9.671, 20.041], [3.697, 4.24, 20.109], [1.29, 4.615, 21.275], [-1.432, 7.257, 21.255], [-4.022, 9.982, 21.48]]}, "structure_relaxed_in_r2scan": {"lattice_angstrom": [[4.013, 4.013, 0.0], [-8.027, 8.027, 0.0], [0.477, 2.257, 36.057]], "species": ["Sn", "Sn", "Sn", "Ir", "Ir", "Ir", "Ir", "Ir", "Ir", "Ge", "Sn", "Sn", "Ge", "Ge", "Ge", "Ir", "Ge", "Ge", "Ge", "Ge", "Ge", "Ge", "Ge", "Ge", "Ge", "Ge", "Ge", "Ge", "Ge", "Ge", "Ge", "Ge", "Ge", "Ge", "Ge", "Ge", "Ge", "Ge", "Ge", "Ge", "Ge", "Ge", "Ge", "Ge", "Ge", "Ge", "Ge", "Ge", "Ge", "Ge", "Ge", "Ge", "Ge", "Ge", "Ge", "Ge", "Ge", "Ge", "Ge", "Ge", "Ge", "Ge", "Ge", "Ge", "Ge", "Ge", "Ge", "Ge", "Ge", "Ge", "Ge", "Ge", "Ge", "Sn", "Sn", "Ge", "Ir", "Ir", "Ir", "Ir", "Ir", "Ir", "Sn", "Sn", "Sn", "Sn", "Sn", "Sn", "Ir", "Ir", "Ir", "Ir", "Ir", "Ir", "Sn", "Sn", "Sn", "Sn", "Sn", "Sn", "Ir", "Ir", "Ir", "Ir", "Ir", "Ir", "Sn", "Sn", "Sn"], "cartesian_positions_angstrom": [[-1.206, 8.454, -13.805], [-3.719, 11.083, -13.777], [1.554, 5.704, -13.779], [-0.88, 6.102, -12.684], [1.943, 3.213, -12.485], [-0.128, 1.296, -12.36], [-5.442, 6.655, -12.33], [-3.557, 8.818, -12.278], [-2.91, 4.106, -12.336], [-3.149, 6.529, -11.611], [-0.423, 3.708, -11.463], [-5.866, 8.997, -10.999], [2.688, 4.368, -10.551], [0.189, 6.884, -10.504], [-2.261, 9.603, -10.263], [-1.704, 5.512, -10.016], [-6.138, 7.717, -8.68], [-1.999, 7.598, -8.663], [-2.003, 3.789, -8.288], [2.006, 5.062, -8.322], [0.078, 4.052, -7.038], [-4.065, 7.947, -7.262], [-8.036, 8.108, -7.137], [-0.105, 7.993, -7.045], [0.069, 2.025, -5.647], [-0.027, 6.028, -5.614], [-4.026, 6.032, -5.7], [-4.045, 10.008, -5.776], [-2.007, 10.033, -4.257], [2.007, 2.007, -4.257], [2.007, 6.02, -4.257], [-2.007, 6.02, -4.257], [-6.02, 8.027, -2.838], [2.007, 4.013, -2.838], [-2.007, 4.013, -2.838], [-2.007, 8.027, -2.838], [0.0, 8.027, -1.419], [-4.013, 8.027, -1.419], [4.013, 4.013, -1.419], [0.0, 4.013, -1.419], [-4.013, 6.02, 0.0], [-4.013, 10.033, 0.0], [0.0, 2.007, 0.0], [0.0, 6.02, 0.0], [2.007, 6.02, 1.419], [-2.007, 6.02, 1.419], [-2.007, 10.033, 1.419], [2.007, 2.007, 1.419], [-2.007, 4.013, 2.838], [-2.007, 8.027, 2.838], [-6.02, 8.027, 2.838], [2.007, 4.013, 2.838], [4.013, 4.013, 4.257], [0.0, 4.013, 4.257], [0.0, 8.027, 4.257], [-4.013, 8.027, 4.257], [0.036, 2.02, 5.669], [0.0, 6.025, 5.704], [-4.05, 6.038, 5.699], [-4.024, 10.003, 5.662], [2.058, 5.947, 7.094], [-2.038, 6.09, 7.118], [-5.999, 10.004, 7.136], [-6.08, 6.104, 7.135], [-1.862, 4.002, 8.38], [2.652, 3.933, 8.531], [-6.68, 8.068, 8.545], [-2.119, 8.139, 8.581], [-3.943, 3.99, 9.613], [0.118, 3.816, 9.857], [-3.171, 8.991, 10.777], [-4.948, 10.915, 10.848], [0.077, 5.978, 10.963], [-6.111, 7.99, 11.269], [-3.425, 5.257, 11.841], [-0.63, 2.616, 11.955], [-0.346, 0.291, 12.754], [-3.846, 7.691, 12.726], [-1.857, 9.754, 12.757], [1.676, 2.216, 12.758], [-1.02, 4.942, 12.875], [-2.872, 2.83, 12.965], [-1.416, 7.383, 14.038], [1.338, 4.482, 14.178], [-4.091, 9.968, 14.198], [0.652, 1.271, 15.13], [-1.989, 4.009, 15.267], [-4.702, 6.655, 15.093], [0.347, 3.574, 16.512], [-2.389, 6.358, 16.421], [-5.067, 8.971, 16.47], [2.335, 5.614, 16.416], [-0.396, 8.334, 16.395], [-3.009, 10.98, 16.399], [2.714, 3.311, 17.734], [-0.013, 5.988, 17.654], [-2.699, 8.675, 17.713], [-0.735, 2.552, 18.749], [-3.385, 5.31, 18.709], [-6.101, 7.931, 18.73], [-1.011, 4.929, 19.934], [-3.749, 7.686, 19.968], [1.663, 2.274, 19.972], [0.948, 6.967, 19.997], [-1.718, 9.631, 20.021], [3.66, 4.276, 20.068], [1.277, 4.6, 21.261], [-1.453, 7.211, 21.22], [-4.042, 9.987, 21.361]]}}, {"contact_face": "(10-10)", "contact_strains_percent": [6.8, 0.6], "area_angstrom2": 96.6, "formula": "Ge96Ir32Sn32", "electron_barrier_eV": 0.49, "hole_barrier_eV": 0.16, "interface_energy_J_per_m2": 0.5, "k_mesh": [4, 2, 1], "largest_force_eV_per_angstrom": 0.092, "relaxation_settled": true, "thickest_mixed_layer_angstrom": 0.0, "contact_atoms": 64, "contact_atoms_over_3.6_angstrom_from_the_semiconductors": 40, "structure_from_the_learned_potential": {"lattice_angstrom": [[8.027, 0.0, 0.0], [0.0, 12.04, 0.0], [-2.059, -1.015, 35.936]], "species": ["Sn", "Sn", "Sn", "Sn", "Ir", "Ir", "Ir", "Ir", "Ir", "Ir", "Ir", "Ir", "Sn", "Sn", "Sn", "Sn", "Ge", "Ge", "Ge", "Ge", "Ge", "Ge", "Ge", "Ge", "Ge", "Ge", "Ge", "Ge", "Ge", "Ge", "Ge", "Ge", "Ge", "Ge", "Ge", "Ge", "Ge", "Ge", "Ge", "Ge", "Ge", "Ge", "Ge", "Ge", "Ge", "Ge", "Ge", "Ge", "Ge", "Ge", "Ge", "Ge", "Ge", "Ge", "Ge", "Ge", "Ge", "Ge", "Ge", "Ge", "Ge", "Ge", "Ge", "Ge", "Ge", "Ge", "Ge", "Ge", "Ge", "Ge", "Ge", "Ge", "Ge", "Ge", "Ge", "Ge", "Ge", "Ge", "Ge", "Ge", "Ge", "Ge", "Ge", "Ge", "Ge", "Ge", "Ge", "Ge", "Ge", "Ge", "Ge", "Ge", "Ge", "Ge", "Ge", "Ge", "Ge", "Ge", "Ge", "Ge", "Ge", "Ge", "Ge", "Ge", "Ge", "Ge", "Ge", "Ge", "Ge", "Ge", "Ge", "Ge", "Sn", "Sn", "Sn", "Sn", "Ir", "Ir", "Ir", "Ir", "Ir", "Ir", "Ir", "Ir", "Sn", "Sn", "Sn", "Sn", "Sn", "Sn", "Sn", "Sn", "Ir", "Ir", "Ir", "Ir", "Ir", "Ir", "Ir", "Ir", "Sn", "Sn", "Sn", "Sn", "Sn", "Sn", "Sn", "Sn", "Ir", "Ir", "Ir", "Ir", "Ir", "Ir", "Ir", "Ir", "Sn", "Sn", "Sn", "Sn"], "cartesian_positions_angstrom": [[2.02, 10.054, -14.797], [6.033, 10.055, -14.797], [6.032, 4.025, -14.739], [2.018, 4.023, -14.739], [8.039, 5.513, -13.661], [4.024, 5.513, -13.661], [8.037, 2.536, -13.665], [4.025, 2.536, -13.665], [4.025, 8.616, -13.592], [4.026, 11.489, -13.59], [8.037, 8.616, -13.592], [8.04, 11.489, -13.59], [6.033, 0.976, -12.889], [2.019, 0.978, -12.889], [2.019, 7.083, -12.901], [6.032, 7.082, -12.901], [4.019, 10.051, -11.593], [8.032, 10.051, -11.593], [8.038, 5.258, -11.214], [4.024, 5.258, -11.214], [8.031, 2.795, -11.213], [4.019, 2.795, -11.213], [6.026, 10.042, -10.119], [2.013, 10.042, -10.119], [6.03, 5.984, -9.929], [2.017, 5.984, -9.928], [2.01, 2.05, -9.934], [6.023, 2.05, -9.934], [2.013, 8.075, -8.613], [6.026, 8.075, -8.613], [2.012, 12.006, -8.61], [6.025, 12.006, -8.61], [6.031, 4.018, -8.412], [2.017, 4.018, -8.412], [4.019, 8.036, -7.155], [8.032, 8.036, -7.155], [8.031, 12.038, -7.153], [4.018, 12.038, -7.153], [4.023, 4.016, -7.023], [8.036, 4.016, -7.023], [4.014, 1.983, -5.673], [4.015, 6.05, -5.674], [4.014, 10.036, -5.704], [0.001, 1.983, -5.673], [0.001, 6.05, -5.674], [0.001, 10.036, -5.704], [6.02, 10.033, -4.257], [6.02, 2.007, -4.257], [6.02, 6.02, -4.257], [2.007, 10.033, -4.257], [2.007, 2.007, -4.257], [2.007, 6.02, -4.257], [6.02, 12.04, -2.838], [6.02, 4.013, -2.838], [6.02, 8.027, -2.838], [2.007, 12.04, -2.838], [2.007, 4.013, -2.838], [2.007, 8.027, -2.838], [0.0, 8.027, -1.419], [0.0, 0.0, -1.419], [0.0, 4.013, -1.419], [4.013, 8.027, -1.419], [4.013, 0.0, -1.419], [4.013, 4.013, -1.419], [0.0, 10.033, 0.0], [0.0, 2.007, 0.0], [0.0, 6.02, 0.0], [4.013, 10.033, 0.0], [4.013, 2.007, 0.0], [4.013, 6.02, 0.0], [2.007, 6.02, 1.419], [2.007, 10.033, 1.419], [2.007, 2.007, 1.419], [6.02, 6.02, 1.419], [6.02, 10.033, 1.419], [6.02, 2.007, 1.419], [2.007, 8.027, 2.838], [2.007, 12.04, 2.838], [2.007, 4.013, 2.838], [6.02, 8.027, 2.838], [6.02, 12.04, 2.838], [6.02, 4.013, 2.838], [4.013, 4.013, 4.257], [4.013, 8.027, 4.257], [4.013, 0.0, 4.257], [8.027, 4.013, 4.257], [8.027, 8.027, 4.257], [8.027, 0.0, 4.257], [4.01, 6.019, 5.626], [4.01, 10.035, 5.714], [4.012, 2.004, 5.712], [8.024, 6.019, 5.626], [8.023, 10.035, 5.714], [8.025, 2.004, 5.712], [6.016, 6.018, 7.01], [2.002, 6.018, 7.01], [2.004, 1.962, 7.172], [2.002, 10.07, 7.175], [6.017, 1.962, 7.172], [6.015, 10.07, 7.175], [6.013, 4.039, 8.511], [2.0, 4.039, 8.511], [2.0, 7.991, 8.515], [6.014, 7.991, 8.515], [1.997, 12.037, 8.679], [6.011, 12.037, 8.679], [8.018, 4.788, 9.789], [4.005, 4.788, 9.789], [8.02, 7.253, 9.798], [4.006, 7.253, 9.797], [8.016, 0.005, 10.155], [4.002, 0.004, 10.155], [1.999, 9.082, 11.465], [6.012, 9.082, 11.465], [1.999, 2.976, 11.461], [6.012, 2.976, 11.461], [8.017, 1.442, 12.153], [4.004, 1.442, 12.153], [4.003, 10.612, 12.157], [8.016, 10.612, 12.157], [4.007, 4.539, 12.24], [8.02, 4.539, 12.239], [4.006, 7.52, 12.244], [8.019, 7.52, 12.244], [2.0, 6.03, 13.304], [6.014, 6.03, 13.304], [1.997, 0.005, 13.363], [6.01, 0.005, 13.363], [3.978, 2.977, 14.533], [3.978, 9.073, 14.552], [7.992, 2.978, 14.533], [7.991, 9.074, 14.552], [1.971, 10.556, 15.61], [1.968, 4.514, 15.528], [5.983, 10.556, 15.61], [5.98, 4.514, 15.528], [1.97, 1.511, 15.594], [1.966, 7.522, 15.543], [5.984, 1.511, 15.594], [5.98, 7.522, 15.543], [3.978, 0.034, 16.679], [3.975, 5.998, 16.654], [7.992, 0.033, 16.679], [7.989, 5.997, 16.654], [1.966, 3.042, 17.849], [1.966, 9.004, 17.825], [5.979, 3.042, 17.849], [5.98, 9.004, 17.825], [7.984, 10.524, 18.892], [7.984, 4.524, 18.972], [3.971, 10.524, 18.892], [3.97, 4.524, 18.971], [7.983, 1.513, 18.957], [7.984, 7.524, 18.911], [3.97, 1.514, 18.958], [3.97, 7.524, 18.912], [1.965, -0.033, 19.958], [1.965, 6.055, 19.974], [5.978, -0.033, 19.958], [5.978, 6.055, 19.974]]}, "structure_relaxed_in_r2scan": {"lattice_angstrom": [[8.027, 0.0, 0.0], [0.0, 12.04, 0.0], [-2.054, -1.014, 35.884]], "species": ["Sn", "Sn", "Sn", "Sn", "Ir", "Ir", "Ir", "Ir", "Ir", "Ir", "Ir", "Ir", "Sn", "Sn", "Sn", "Sn", "Ge", "Ge", "Ge", "Ge", "Ge", "Ge", "Ge", "Ge", "Ge", "Ge", "Ge", "Ge", "Ge", "Ge", "Ge", "Ge", "Ge", "Ge", "Ge", "Ge", "Ge", "Ge", "Ge", "Ge", "Ge", "Ge", "Ge", "Ge", "Ge", "Ge", "Ge", "Ge", "Ge", "Ge", "Ge", "Ge", "Ge", "Ge", "Ge", "Ge", "Ge", "Ge", "Ge", "Ge", "Ge", "Ge", "Ge", "Ge", "Ge", "Ge", "Ge", "Ge", "Ge", "Ge", "Ge", "Ge", "Ge", "Ge", "Ge", "Ge", "Ge", "Ge", "Ge", "Ge", "Ge", "Ge", "Ge", "Ge", "Ge", "Ge", "Ge", "Ge", "Ge", "Ge", "Ge", "Ge", "Ge", "Ge", "Ge", "Ge", "Ge", "Ge", "Ge", "Ge", "Ge", "Ge", "Ge", "Ge", "Ge", "Ge", "Ge", "Ge", "Ge", "Ge", "Ge", "Ge", "Sn", "Sn", "Sn", "Sn", "Ir", "Ir", "Ir", "Ir", "Ir", "Ir", "Ir", "Ir", "Sn", "Sn", "Sn", "Sn", "Sn", "Sn", "Sn", "Sn", "Ir", "Ir", "Ir", "Ir", "Ir", "Ir", "Ir", "Ir", "Sn", "Sn", "Sn", "Sn", "Sn", "Sn", "Sn", "Sn", "Ir", "Ir", "Ir", "Ir", "Ir", "Ir", "Ir", "Ir", "Sn", "Sn", "Sn", "Sn"], "cartesian_positions_angstrom": [[2.014, 10.046, -14.814], [6.028, 10.05, -14.815], [6.028, 4.038, -14.714], [2.014, 4.033, -14.714], [8.035, 5.514, -13.679], [4.019, 5.514, -13.679], [8.032, 2.54, -13.699], [4.022, 2.54, -13.699], [4.022, 8.629, -13.59], [4.019, 11.459, -13.594], [8.032, 8.629, -13.59], [8.035, 11.459, -13.594], [6.027, 0.959, -12.978], [2.014, 0.963, -12.978], [2.014, 7.096, -12.958], [6.027, 7.092, -12.958], [4.018, 10.048, -11.592], [8.031, 10.047, -11.592], [8.031, 5.245, -11.223], [4.017, 5.245, -11.223], [8.031, 2.791, -11.237], [4.019, 2.791, -11.237], [6.024, 10.04, -10.116], [2.01, 10.039, -10.116], [6.024, 5.943, -9.899], [2.01, 5.943, -9.899], [2.011, 2.088, -9.91], [6.024, 2.088, -9.909], [2.009, 8.061, -8.611], [6.022, 8.061, -8.612], [2.009, 12.013, -8.611], [6.022, 12.012, -8.61], [6.022, 4.012, -8.378], [2.009, 4.012, -8.378], [4.015, 8.034, -7.16], [8.028, 8.034, -7.16], [8.029, 12.036, -7.159], [4.015, 12.036, -7.159], [4.016, 4.012, -7.005], [8.029, 4.012, -7.005], [4.014, 1.971, -5.671], [4.014, 6.056, -5.673], [4.014, 10.034, -5.708], [0.0, 1.971, -5.671], [0.0, 6.056, -5.673], [0.001, 10.034, -5.708], [6.02, 10.033, -4.257], [6.02, 2.007, -4.257], [6.02, 6.02, -4.257], [2.007, 10.033, -4.257], [2.007, 2.007, -4.257], [2.007, 6.02, -4.257], [6.02, 12.04, -2.838], [6.02, 4.013, -2.838], [6.02, 8.027, -2.838], [2.007, 12.04, -2.838], [2.007, 4.013, -2.838], [2.007, 8.027, -2.838], [0.0, 8.027, -1.419], [0.0, 0.0, -1.419], [0.0, 4.013, -1.419], [4.013, 8.027, -1.419], [4.013, 0.0, -1.419], [4.013, 4.013, -1.419], [0.0, 10.033, 0.0], [0.0, 2.007, 0.0], [0.0, 6.02, 0.0], [4.013, 10.033, 0.0], [4.013, 2.007, 0.0], [4.013, 6.02, 0.0], [2.007, 6.02, 1.419], [2.007, 10.033, 1.419], [2.007, 2.007, 1.419], [6.02, 6.02, 1.419], [6.02, 10.033, 1.419], [6.02, 2.007, 1.419], [2.007, 8.027, 2.838], [2.007, 12.04, 2.838], [2.007, 4.013, 2.838], [6.02, 8.027, 2.838], [6.02, 12.04, 2.838], [6.02, 4.013, 2.838], [4.013, 4.013, 4.257], [4.013, 8.027, 4.257], [4.013, 0.0, 4.257], [8.027, 4.013, 4.257], [8.027, 8.027, 4.257], [8.027, 0.0, 4.257], [4.011, 6.022, 5.616], [4.01, 10.033, 5.719], [4.01, 2.006, 5.718], [8.024, 6.022, 5.616], [8.023, 10.033, 5.719], [8.023, 2.006, 5.718], [6.017, 6.023, 6.982], [2.003, 6.023, 6.982], [2.003, 1.972, 7.174], [2.003, 10.065, 7.175], [6.016, 1.972, 7.174], [6.016, 10.065, 7.175], [6.013, 4.08, 8.487], [2.0, 4.08, 8.487], [1.999, 7.96, 8.497], [6.013, 7.96, 8.497], [1.999, 12.038, 8.686], [6.012, 12.038, 8.686], [8.019, 4.795, 9.807], [4.006, 4.795, 9.808], [8.019, 7.252, 9.825], [4.005, 7.252, 9.824], [8.018, -0.002, 10.167], [4.004, -0.003, 10.167], [1.999, 9.089, 11.563], [6.012, 9.089, 11.563], [1.999, 2.954, 11.534], [6.012, 2.954, 11.534], [8.018, 1.419, 12.165], [4.005, 1.419, 12.164], [4.004, 10.632, 12.176], [8.018, 10.632, 12.175], [4.008, 4.532, 12.264], [8.021, 4.532, 12.263], [4.008, 7.509, 12.283], [8.021, 7.51, 12.284], [2.001, 6.012, 13.297], [6.014, 6.011, 13.297], [1.997, 0.005, 13.397], [6.01, 0.005, 13.397], [3.975, 2.961, 14.533], [3.975, 9.092, 14.557], [7.989, 2.964, 14.533], [7.988, 9.096, 14.557], [1.97, 10.559, 15.626], [1.966, 4.5, 15.534], [5.98, 10.559, 15.626], [5.977, 4.5, 15.534], [1.967, 1.521, 15.614], [1.962, 7.523, 15.518], [5.983, 1.521, 15.614], [5.979, 7.523, 15.518], [3.975, 0.049, 16.672], [3.972, 5.995, 16.622], [7.989, 0.045, 16.672], [7.986, 5.991, 16.623], [1.969, 3.043, 17.847], [1.968, 8.986, 17.797], [5.982, 3.042, 17.847], [5.982, 8.986, 17.796], [7.988, 10.516, 18.843], [7.988, 4.534, 18.937], [3.975, 10.516, 18.841], [3.974, 4.534, 18.934], [7.988, 1.509, 18.948], [7.988, 7.514, 18.857], [3.975, 1.51, 18.951], [3.974, 7.514, 18.859], [1.968, -0.058, 19.912], [1.968, 6.068, 19.933], [5.981, -0.058, 19.912], [5.981, 6.068, 19.933]]}}, {"contact_face": "(10-10)", "contact_strains_percent": [6.7, 0.7], "area_angstrom2": 96.6, "formula": "Ge110Ir25Sn32", "electron_barrier_eV": 0.73, "hole_barrier_eV": -0.08, "interface_energy_J_per_m2": 0.84, "rough_electron_barriers_at_the_semiconductors_upper_and_lower_faces_from_the_field_in_its_middle_eV": [0.68, 0.78], "k_mesh": [6, 2, 1], "largest_force_eV_per_angstrom": 0.094, "relaxation_settled": true, "thickest_mixed_layer_angstrom": 0.7, "contact_atoms": 57, "contact_atoms_over_3.6_angstrom_from_the_semiconductors": 39, "structure_from_the_learned_potential": {"lattice_angstrom": [[4.013, 4.013, 0.0], [-12.04, 12.04, 0.0], [5.716, -5.027, 39.056]], "species": ["Sn", "Sn", "Sn", "Sn", "Ir", "Ir", "Ir", "Ir", "Ir", "Ir", "Ir", "Ir", "Sn", "Sn", "Sn", "Sn", "Sn", "Sn", "Sn", "Sn", "Ge", "Ge", "Ir", "Ge", "Ge", "Ge", "Ge", "Ge", "Ge", "Ge", "Ge", "Ge", "Ge", "Ge", "Ge", "Ge", "Ge", "Ge", "Ge", "Ge", "Ge", "Ge", "Ge", "Ge", "Ge", "Ge", "Ge", "Ge", "Ge", "Ge", "Ge", "Ge", "Ge", "Ge", "Ge", "Ge", "Ge", "Ge", "Ge", "Ge", "Ge", "Ge", "Ge", "Ge", "Ge", "Ge", "Ge", "Ge", "Ge", "Ge", "Ge", "Ge", "Ge", "Ge", "Ge", "Ge", "Ge", "Ge", "Ge", "Ge", "Ge", "Ge", "Ge", "Ge", "Ge", "Ge", "Ge", "Ge", "Ge", "Ge", "Ge", "Ge", "Ge", "Ge", "Ge", "Ge", "Ge", "Ge", "Ge", "Ge", "Ge", "Ge", "Ge", "Ge", "Ge", "Ge", "Ge", "Ge", "Ge", "Ge", "Ge", "Ge", "Ge", "Ge", "Ge", "Ge", "Ge", "Ge", "Ge", "Ge", "Ge", "Ge", "Ge", "Ge", "Ge", "Ge", "Ge", "Ge", "Ge", "Ge", "Ge", "Sn", "Sn", "Sn", "Sn", "Sn", "Sn", "Sn", "Sn", "Ir", "Ir", "Ir", "Ir", "Ir", "Ir", "Ir", "Ir", "Sn", "Sn", "Sn", "Sn", "Sn", "Sn", "Sn", "Sn", "Ir", "Ir", "Ir", "Ir", "Ir", "Ir", "Ir", "Ir", "Sn", "Sn", "Sn", "Sn"], "cartesian_positions_angstrom": [[-1.102, 5.502, -17.793], [-4.156, 8.541, -17.881], [-7.252, 11.585, -17.828], [1.842, 2.486, -17.544], [-4.656, 11.066, -17.021], [-1.638, 8.054, -16.895], [-3.601, 6.069, -16.807], [-0.671, 2.962, -16.638], [1.326, 5.044, -16.635], [-7.648, 14.039, -16.662], [-6.708, 9.09, -16.809], [-9.752, 11.964, -16.595], [-6.159, 6.515, -16.069], [-3.197, 3.588, -15.782], [-0.216, 0.459, -15.593], [-9.135, 9.406, -15.544], [-0.36, 4.599, -14.618], [-5.541, 10.209, -14.709], [-8.492, 12.817, -14.554], [-2.344, 7.032, -14.543], [-6.462, 7.77, -13.776], [-0.043, 7.84, -13.06], [-4.764, 12.071, -13.06], [3.402, 4.038, -12.792], [-4.18, 7.983, -12.783], [0.882, 3.993, -12.434], [-7.176, 12.093, -12.424], [-8.133, 9.917, -11.566], [-4.064, 5.867, -11.517], [-4.155, 10.192, -11.517], [0.049, 1.96, -11.333], [0.152, 6.066, -11.334], [-7.993, 14.146, -11.285], [-2.006, 5.982, -10.06], [-2.085, 10.015, -10.079], [-6.125, 9.946, -10.027], [-9.972, 10.162, -9.918], [-10.002, 13.973, -9.876], [-1.926, 2.129, -9.851], [-6.039, 12.03, -8.629], [-2.06, 8.015, -8.628], [-6.026, 7.976, -8.58], [2.026, 4.035, -8.535], [-1.978, 4.108, -8.465], [-9.982, 12.047, -8.397], [-4.033, 12.007, -7.164], [-0.045, 8.051, -7.149], [-4.029, 8.006, -7.136], [0.034, 4.057, -7.075], [4.012, 4.017, -7.073], [-7.954, 12.038, -7.065], [-8.019, 9.998, -5.694], [-8.02, 14.048, -5.658], [-4.022, 6.021, -5.689], [-4.019, 10.02, -5.703], [-0.001, 2.026, -5.673], [0.004, 6.064, -5.678], [-2.007, 10.033, -4.257], [-6.02, 10.033, -4.257], [2.007, 6.02, -4.257], [-2.007, 6.02, -4.257], [-6.02, 14.047, -4.257], [2.007, 2.007, -4.257], [-6.02, 8.027, -2.838], [-6.02, 12.04, -2.838], [-2.007, 4.013, -2.838], [-2.007, 8.027, -2.838], [-10.033, 12.04, -2.838], [2.007, 4.013, -2.838], [0.0, 8.027, -1.419], [-4.013, 8.027, -1.419], [4.013, 4.013, -1.419], [0.0, 4.013, -1.419], [-4.013, 12.04, -1.419], [-8.027, 12.04, -1.419], [-4.013, 6.02, 0.0], [-4.013, 10.033, 0.0], [0.0, 2.007, 0.0], [0.0, 6.02, 0.0], [-8.027, 10.033, 0.0], [-8.027, 14.047, 0.0], [2.007, 6.02, 1.419], [-2.007, 6.02, 1.419], [-6.02, 14.047, 1.419], [2.007, 2.007, 1.419], [-2.007, 10.033, 1.419], [-6.02, 10.033, 1.419], [-2.007, 4.013, 2.838], [-2.007, 8.027, 2.838], [-10.033, 12.04, 2.838], [2.007, 4.013, 2.838], [-6.02, 8.027, 2.838], [-6.02, 12.04, 2.838], [4.013, 4.013, 4.257], [0.0, 4.013, 4.257], [-4.013, 12.04, 4.257], [-8.027, 12.04, 4.257], [0.0, 8.027, 4.257], [-4.013, 8.027, 4.257], [0.02, 1.998, 5.684], [-0.01, 6.028, 5.679], [-8.02, 10.046, 5.699], [-8.004, 14.044, 5.696], [-4.023, 6.011, 5.653], [-4.062, 10.031, 5.683], [-2.029, 10.012, 7.038], [-2.003, 2.025, 7.083], [-2.037, 6.014, 7.09], [-10.007, 13.99, 7.124], [-10.011, 10.077, 7.144], [-6.044, 10.035, 7.173], [2.002, 3.999, 8.447], [-2.1, 8.039, 8.482], [-6.055, 7.935, 8.517], [-2.008, 4.025, 8.533], [-5.979, 12.101, 8.578], [-10.001, 12.037, 8.675], [-0.094, 7.979, 9.849], [0.06, 4.015, 9.926], [-4.083, 8.084, 9.972], [3.906, 4.049, 9.97], [-3.984, 11.927, 10.049], [-7.908, 12.052, 10.108], [-4.017, 5.985, 11.208], [-7.154, 9.933, 11.243], [0.113, 6.042, 11.326], [-0.145, 2.055, 11.422], [-8.087, 14.145, 11.477], [-4.612, 9.952, 11.575], [-1.978, 5.558, 12.451], [1.879, 1.856, 12.762], [-2.04, 2.936, 13.16], [-10.513, 11.232, 13.381], [-5.26, 6.27, 13.511], [-8.242, 9.496, 13.582], [-4.503, 9.592, 14.535], [1.598, 3.629, 14.76], [-1.545, 6.594, 14.819], [-7.41, 12.535, 15.136], [-9.976, 13.044, 15.4], [-4.879, 12.014, 15.656], [-4.07, 7.152, 15.674], [1.036, 6.141, 15.51], [-2.049, 9.096, 15.646], [-0.947, 4.036, 15.579], [-6.902, 10.017, 15.78], [-7.93, 15.105, 15.65], [-3.507, 4.593, 16.594], [-0.427, 1.566, 16.558], [-6.505, 7.528, 16.884], [-9.451, 10.573, 16.736], [-3.026, 8.149, 18.034], [-5.865, 11.071, 18.085], [-9.036, 14.046, 17.891], [0.047, 5.087, 17.868], [-3.453, 10.566, 19.236], [-6.499, 13.6, 18.984], [2.568, 4.573, 18.864], [-0.47, 7.576, 18.916], [-5.492, 8.578, 19.167], [-8.442, 11.58, 18.979], [0.544, 2.579, 18.872], [-2.475, 5.606, 18.88], [-4.909, 6.02, 20.03], [-8.038, 9.094, 20.06], [-10.962, 12.142, 19.893], [-1.934, 3.128, 19.831]]}, "structure_relaxed_in_r2scan": {"lattice_angstrom": [[4.013, 4.013, 0.0], [-12.04, 12.04, 0.0], [5.673, -4.952, 38.998]], "species": ["Sn", "Sn", "Sn", "Sn", "Ir", "Ir", "Ir", "Ir", "Ir", "Ir", "Ir", "Ir", "Sn", "Sn", "Sn", "Sn", "Sn", "Sn", "Sn", "Sn", "Ge", "Ge", "Ir", "Ge", "Ge", "Ge", "Ge", "Ge", "Ge", "Ge", "Ge", "Ge", "Ge", "Ge", "Ge", "Ge", "Ge", "Ge", "Ge", "Ge", "Ge", "Ge", "Ge", "Ge", "Ge", "Ge", "Ge", "Ge", "Ge", "Ge", "Ge", "Ge", "Ge", "Ge", "Ge", "Ge", "Ge", "Ge", "Ge", "Ge", "Ge", "Ge", "Ge", "Ge", "Ge", "Ge", "Ge", "Ge", "Ge", "Ge", "Ge", "Ge", "Ge", "Ge", "Ge", "Ge", "Ge", "Ge", "Ge", "Ge", "Ge", "Ge", "Ge", "Ge", "Ge", "Ge", "Ge", "Ge", "Ge", "Ge", "Ge", "Ge", "Ge", "Ge", "Ge", "Ge", "Ge", "Ge", "Ge", "Ge", "Ge", "Ge", "Ge", "Ge", "Ge", "Ge", "Ge", "Ge", "Ge", "Ge", "Ge", "Ge", "Ge", "Ge", "Ge", "Ge", "Ge", "Ge", "Ge", "Ge", "Ge", "Ge", "Ge", "Ge", "Ge", "Ge", "Ge", "Ge", "Ge", "Ge", "Ge", "Sn", "Sn", "Sn", "Sn", "Sn", "Sn", "Sn", "Sn", "Ir", "Ir", "Ir", "Ir", "Ir", "Ir", "Ir", "Ir", "Sn", "Sn", "Sn", "Sn", "Sn", "Sn", "Sn", "Sn", "Ir", "Ir", "Ir", "Ir", "Ir", "Ir", "Ir", "Ir", "Sn", "Sn", "Sn", "Sn"], "cartesian_positions_angstrom": [[-1.096, 5.506, -17.752], [-4.158, 8.55, -17.843], [-7.244, 11.575, -17.796], [1.847, 2.495, -17.522], [-4.664, 11.071, -16.964], [-1.643, 8.061, -16.867], [-3.588, 6.07, -16.79], [-0.647, 2.942, -16.627], [1.307, 5.087, -16.564], [-7.65, 14.059, -16.666], [-6.697, 9.086, -16.795], [-9.73, 11.947, -16.568], [-6.144, 6.51, -16.018], [-3.192, 3.622, -15.711], [-0.201, 0.454, -15.547], [-9.126, 9.409, -15.521], [-0.373, 4.573, -14.586], [-5.555, 10.189, -14.667], [-8.487, 12.845, -14.544], [-2.321, 7.036, -14.511], [-6.462, 7.75, -13.723], [-0.076, 7.841, -13.02], [-4.75, 12.07, -13.04], [3.382, 4.05, -12.776], [-4.161, 7.987, -12.748], [0.864, 3.981, -12.393], [-7.163, 12.06, -12.384], [-8.162, 9.921, -11.545], [-4.065, 5.862, -11.483], [-4.171, 10.19, -11.495], [0.03, 1.952, -11.314], [0.125, 6.052, -11.302], [-7.996, 14.141, -11.291], [-2.01, 5.976, -10.031], [-2.105, 10.021, -10.067], [-6.145, 9.948, -10.01], [-9.983, 10.167, -9.905], [-10.003, 13.966, -9.884], [-1.939, 2.123, -9.841], [-6.05, 12.035, -8.622], [-2.056, 8.016, -8.62], [-6.028, 7.976, -8.564], [2.018, 4.026, -8.544], [-1.979, 4.095, -8.45], [-9.989, 12.049, -8.39], [-4.041, 12.013, -7.158], [-0.043, 8.046, -7.141], [-4.027, 8.011, -7.13], [0.037, 4.048, -7.074], [4.003, 4.018, -7.078], [-7.961, 12.042, -7.063], [-8.019, 10.003, -5.692], [-8.02, 14.052, -5.661], [-4.022, 6.02, -5.688], [-4.018, 10.026, -5.7], [-0.003, 2.02, -5.674], [0.004, 6.055, -5.677], [-2.007, 10.033, -4.257], [-6.02, 10.033, -4.257], [2.007, 6.02, -4.257], [-2.007, 6.02, -4.257], [-6.02, 14.047, -4.257], [2.007, 2.007, -4.257], [-6.02, 8.027, -2.838], [-6.02, 12.04, -2.838], [-2.007, 4.013, -2.838], [-2.007, 8.027, -2.838], [-10.033, 12.04, -2.838], [2.007, 4.013, -2.838], [0.0, 8.027, -1.419], [-4.013, 8.027, -1.419], [4.013, 4.013, -1.419], [0.0, 4.013, -1.419], [-4.013, 12.04, -1.419], [-8.027, 12.04, -1.419], [-4.013, 6.02, 0.0], [-4.013, 10.033, 0.0], [0.0, 2.007, 0.0], [0.0, 6.02, 0.0], [-8.027, 10.033, 0.0], [-8.027, 14.047, 0.0], [2.007, 6.02, 1.419], [-2.007, 6.02, 1.419], [-6.02, 14.047, 1.419], [2.007, 2.007, 1.419], [-2.007, 10.033, 1.419], [-6.02, 10.033, 1.419], [-2.007, 4.013, 2.838], [-2.007, 8.027, 2.838], [-10.033, 12.04, 2.838], [2.007, 4.013, 2.838], [-6.02, 8.027, 2.838], [-6.02, 12.04, 2.838], [4.013, 4.013, 4.257], [0.0, 4.013, 4.257], [-4.013, 12.04, 4.257], [-8.027, 12.04, 4.257], [0.0, 8.027, 4.257], [-4.013, 8.027, 4.257], [0.014, 1.996, 5.685], [-0.011, 6.027, 5.679], [-8.017, 10.042, 5.7], [-8.008, 14.043, 5.695], [-4.02, 6.008, 5.652], [-4.054, 10.03, 5.685], [-2.018, 10.002, 7.038], [-2.007, 2.017, 7.084], [-2.037, 6.005, 7.09], [-10.011, 13.996, 7.12], [-10.015, 10.074, 7.141], [-6.037, 10.022, 7.175], [2.001, 3.995, 8.446], [-2.089, 8.027, 8.476], [-6.036, 7.921, 8.516], [-2.005, 4.018, 8.527], [-5.981, 12.09, 8.563], [-10.012, 12.042, 8.664], [-0.086, 7.959, 9.845], [0.052, 3.998, 9.918], [-4.059, 8.074, 9.974], [3.904, 4.038, 9.965], [-3.982, 11.932, 10.022], [-7.919, 12.044, 10.09], [-4.015, 5.958, 11.203], [-7.154, 9.925, 11.209], [0.068, 6.021, 11.318], [-0.151, 2.035, 11.4], [-8.095, 14.134, 11.477], [-4.627, 9.967, 11.528], [-2.003, 5.507, 12.481], [1.87, 1.874, 12.746], [-2.065, 2.874, 13.114], [-10.518, 11.243, 13.378], [-5.376, 6.422, 13.479], [-8.226, 9.557, 13.572], [-4.471, 9.639, 14.476], [1.599, 3.648, 14.73], [-1.536, 6.637, 14.805], [-7.411, 12.573, 15.06], [-9.978, 13.04, 15.402], [-4.892, 12.049, 15.625], [-4.08, 7.206, 15.635], [1.065, 6.159, 15.51], [-1.999, 9.13, 15.626], [-0.946, 4.048, 15.56], [-6.876, 10.053, 15.773], [-7.944, 15.137, 15.676], [-3.498, 4.63, 16.568], [-0.42, 1.604, 16.554], [-6.512, 7.566, 16.842], [-9.429, 10.594, 16.72], [-3.037, 8.146, 17.989], [-5.849, 11.061, 18.064], [-9.042, 14.031, 17.86], [0.073, 5.077, 17.836], [-3.435, 10.574, 19.191], [-6.49, 13.589, 18.955], [2.586, 4.558, 18.833], [-0.486, 7.583, 18.876], [-5.482, 8.568, 19.144], [-8.416, 11.592, 18.969], [0.556, 2.576, 18.876], [-2.44, 5.602, 18.852], [-4.879, 6.019, 19.982], [-8.038, 9.1, 20.039], [-10.941, 12.131, 19.866], [-1.946, 3.117, 19.804]]}}], "notes_on_the_results": {"notes": ["at hole barriers under 0.02 eV the Fermi level is inside r²SCAN's own valence band, whose holes may hold the barrier up", "in 1 of its 4 cells the two crystals have mixed, so the interface isn't abrupt: the barrier there is that of the mixed layer found, and not of the contact's own crystal and face, and the interface energy includes the heat of that reaction, as far as this thin cell and short search let it go", "the search could add or remove atoms at the chemical potentials given, as if from a reservoir, and the interface energy includes what that gained; had the two crystals been their only source, with pure elements left over, the same cells would give 0.76 J/m², or less if those elements reacted in turn"]}, "run_times": ["structure search with the learned potential PET-MAD, 4 runs (109 to 167 atoms): 697 to 889 s each on 16 vCPUs (AMD EPYC, Intel Xeon).", "r²SCAN relaxation in our DFT code, 4 runs (109 to 167 atoms): 125 to 365 s each on 16 vCPUs (AMD EPYC, Intel Xeon).", "r²SCAN single point in our DFT code (147 atoms): 398 s on 60 vCPUs (AMD EPYC).", "r²SCAN single point in our DFT code (109 atoms): 105 s on 16 vCPUs (AMD EPYC).", "r²SCAN single point in our DFT code, 2 runs (160 to 167 atoms): 123 to 189 s each on 60 vCPUs (AMD EPYC)."]}